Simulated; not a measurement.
{"formula": "BeZnSn2As4", "space_group": "I-4", "property": "point defect", "of": {"defect": "Zn vacancy"}, "method": {"name": "DD-RSH-CAM supercell at one k-point, with the atoms held where r²SCAN left them after a search in PBEsol, and corrected for its size", "program": "VASP 6.6.1, with our DFT code for the band gap and the permittivities, and pydefect 0.10.1 for the correction", "known_error": "This sort of defect wasn't checked systematically, but donors' levels deeper than 0.1 eV were 0.4 eV from measured ones on average, and anion vacancies' 0.2 eV."}, "notes": ["Charges from +2 to −2 were calculated, in a supercell of 48 atoms whose images lie 10.7 Å apart. There, at one mean-value k-point, away from Γ, VASP relaxed 25 defect structures with PBEsol, and then, with r²SCAN, the best at each charge that the defect held. A relaxation stops, often at its first step in the second functional, once it is predicted to gain under 4 meV more in the first or 8 meV in the second, and that gain is counted. One that runs out of steps may have up to 50 meV left. The size correction (after Kumagai and Oba) uses a static permittivity of 14.3 to 14.4 by axis.", "The remaining notes are on the crystal's structure and ground state.", "With spin–orbit coupling a gap in r²SCAN is usually too narrow, so it needn't be nearer the real one than the gap without."], "caution": "Some of these results are doubtful; see the notes after them.", "values": {"host_band_gap_eV": 1.22, "stable_charges": null, "transition_levels": [{"charges": "+2/+1", "above_valence_band_eV": 0.16, "below_conduction_band_eV": 1.06}, {"charges": "+1/-1", "above_valence_band_eV": null, "below_conduction_band_eV": null}, {"charges": "-1/-2", "above_valence_band_eV": null, "below_conduction_band_eV": null}]}, "structure": {"cell": {"a": 5.73, "c": 11.554}, "sites": [["Be", "2a", 0, 0, 0], ["Zn", "2c", 0, 0.5, 0.25], ["Sn", "2b", 0, 0, 0.5], ["Sn", "2d", 0, 0.5, 0.75], ["As", "8g", 0.2119, 0.2362, 0.1197]], "relaxed_in": "r²SCAN", "starting_structure": "a calculated one from the Open Quantum Materials Database"}, "ground_state": {"method": "r²SCAN", "program": "our DFT code", "energy_above_hull_meV_per_atom": 5, "magnetic_order": "none"}, "notes_on_the_results": {"notes": ["VASP then ran DD-RSH-CAM on five of the defect's structures and on the perfect cell, with the atoms held. Those are the states that were stable in r²SCAN or might become so, and the hybrid hasn't tested any other charge. The valence-band top is the perfect cell's highest level, moved by r²SCAN's step from its k-point to the true top, and the gap of 1.2 eV is DD-RSH-CAM's by our DFT code. These values leave out spin–orbit coupling, which narrows the ground state's gap by 0.11 eV. DD-RSH-CAM's share of exact exchange falls from 100% at short range to 8% at long range, which is the inverse of the crystal's electronic permittivity, and is half way between at 0.4 Å.", "At a charge of 0 it was run only without spin, between two states that have spin. So a lower state there may have been missed, and the level that skips it isn't settled.", "A carrier is widely spread in the hybrid. In so small a cell its exchange with itself and the size correction then make its level too deep, so that isn't settled. In our tests such acceptors came out 0.15 to 0.35 eV deeper than measured.", "As the Fermi level rises through the gap, the defect's charge seems to go from +2 to +1, then −1, then −2. (+2/+1) lies 0.16 eV above the valence-band top and 1.06 eV below the conduction-band bottom. (+1/−1) isn't settled, and came out 0.39 eV above the valence-band top and 0.83 eV below the conduction-band bottom. It takes more than one electron at once, but there the charge 0 lies 0.01 eV higher, so near that a negative U isn't shown. (−1/−2) isn't settled, and came out 0.44 eV above the valence-band top and 0.78 eV below the conduction-band bottom.", "Counting from the valence-band top, the study from r²SCAN's energies, in HSE06's gap of 1.2 eV, has (+2/+1) at 0.02 eV; (+1/0) at 0.27 eV; (0/−2) at 0.29 eV. That puts (+2/+1) 1.13 eV, (+1/0) 0.88 eV and (0/−2) 0.86 eV below HSE06's conduction-band bottom.", "At a charge of −2, its 4 nearest As (at first 2.45 Å away) move about 0.2 Å inwards. At a charge of −1, with one unpaired electron and 55% of the atoms' spin on two As, its 4 nearest As (at first 2.45 Å away) move about 0.15 Å inwards. At a charge of +1, with one unpaired electron and 65% of the atoms' spin on two Sn and two As, one As atom nearby moves 2.2 Å, into the empty site, and then has 3 As at 2.50 to 2.55 Å. At a charge of +2, one As atom nearby moves 2.3 Å, into the empty site, and then has 3 As at 2.49 to 2.52 Å.", "At a charge of −1 a carrier has a wide orbital, which in so small a cell gains up to 0.15 eV too much by exchange with itself, so it may be bound that much less.", "At a charge of 0 or above, the vacancy's holes can bond the anions around it in many ways. So further starting structures brought those anions together, or moved one towards the empty site. The most promising new structures, if any, were also relaxed in r²SCAN, and count where it finds them clearly lower. A still lower one isn't ruled out. That near the valence-band top, and at so high a charge, (+2/+1) may not lie in the gap at all, given the error of the correction for the cell's size.", "At a charge of +1 and +2 it has in effect become As on Zn's site beside a vacancy of As. No barrier to that change was calculated, so a plain vacancy may persist, with other levels. Only the nearest neighbours are listed, so longer bonds may be left out.", "The remaining notes are on the crystal's structure and ground state.", "At its size, the gap in r²SCAN is typically 20 to 40% too narrow, by our tests, and can be under half the real one."]}, "run_times": {"this_property": ["Our DFT code, r²SCAN DFPT permittivity and Born charges with their ground state (8 atoms, 200 k-points, further k-points of its own for the field's response): 72 s on 16 vCPUs (AMD EPYC).", "Our DFT code, RPA@r²SCAN dielectric matrix at one q-point with its ground state (8 atoms, 4 k-points, 791 empty bands, 150 eV screening cutoff): 13 s on 16 vCPUs (AMD EPYC).", "Our DFT code, DD-RSH-CAM single point (8 atoms, 75 k-points): 41 s on 16 vCPUs (AMD EPYC).", "Our DFT code, DD-RSH-CAM's screened stand-in single point with band energies (8 atoms, 75 k-points, bands at 2 k-points): 77 s on 16 vCPUs (AMD EPYC).", "Our DFT code, r²SCAN single point (8 atoms, 4×4×4 k-mesh): 10 s on 4 vCPUs (Intel Xeon Platinum 8488C).", "Our DFT code, HSE06 single point with band energies (8 atoms, 75 k-points, bands at 2 k-points): 56 s on 16 vCPUs (AMD EPYC).", "Our DFT code, r²SCAN single point with band energies (8 atoms, 5×5×5 k-mesh, bands at 4 k-points): 11 s on 4 vCPUs (Intel Xeon Platinum 8488C).", "Our DFT code, r²SCAN DFPT Γ-point phonons, permittivity and Born charges with their ground state (8 atoms, 200 k-points, further k-points of its own for the field's response): 5.3 min on 4 vCPUs (Intel Xeon 6975P-C).", "pydefect, finite-size charge corrections, 27 runs: 2 to 3 s each on 4 vCPUs, summing to 58 s.", "Its runs, timed or not, include those on the perfect crystal, and the semilocal search for the defect's structures."]}}